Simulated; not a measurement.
{"formula": "C14H12N2O4Pb", "space_group": "P-1", "property": "refractive index and optical absorption", "method": {"name": "r²SCAN+rVV10 by independent particles, moved to HSE06's gap, without excitons, local fields, phonons or spin–orbit coupling", "program": "dft", "known_error": "In our tests on 54 crystals with direct gaps over 1.2 eV, it missed the refractive index measured below the gap by 3% on average, while Abbe numbers were about a quarter too high, and absorption near the edge was often only half the measured."}, "notes": ["Local fields would lower the index and the absorption most for light polarised perpendicular to its chains. If p, d or f levels of Pb form a band edge, spin–orbit coupling mixes them, which can brighten a weak or forbidden transition, though not one that parity forbids, and can shrink the spread between polarisations.", "The onsets share the error of HSE06's gap. In our tests on 150 semiconductors to which it gave 1 to 4 eV, HSE06 missed the measured gap by 0.3 eV on average, and was up to about 1 eV too narrow in ionic ones.", "Coordinates of k are in the reciprocal axes of the conventional cell.", "The remaining notes are on the crystal's structure and ground state.", "The gap in r²SCAN+rVV10 is typically 20 to 30% too narrow, by our tests."], "values": {"refractive_index_at_long_wavelengths": 1.87, "electronic_permittivity": 3.5, "refractive_index_at_589_nm": 1.94, "refractive_index_at_589_nm_by_polarisation": {"at 7° from a": 1.63, "at 28° from c": 2.06, "at 18° from b": 2.08}, "birefringence_at_long_wavelengths": 0.394, "birefringence_at_589_nm": 0.449, "abbe_number": 17, "onset_of_direct_absorption_at_1_per_μm_eV": 3.59, "onset_above_band_gap_eV": 0.07, "onset_of_direct_absorption_at_10_per_μm_eV": 3.8, "direct_absorption_at_589_nm_per_μm": 0, "efficiency_of_an_ideal_solar_cell_0.5_μm_thick_by_direct_absorption_percent": 0.9}, "structure": {"cell": {"a": 6.601, "b": 7.775, "c": 13.705, "alpha": 75.46, "beta": 88.45, "gamma": 71.27}, "sites": [["N", "2i", 0.0704, 0.2442, 0.1013], ["N", "2i", 0.3425, 0.9262, 0.5977], ["H", "2i", -0.0137, 0.3529, 0.1308], ["H", "2i", -0.0119, 0.2566, 0.0366], ["H", "2i", 0.094, 0.1711, 0.3026], ["H", "2i", 0.1567, 0.9208, 0.054], ["H", "2i", 0.1901, 0.856, 0.4214], ["H", "2i", 0.1923, 0.564, 0.5128], ["H", "2i", 0.2111, 0.5698, 0.6928], ["H", "2i", 0.2526, 0.2666, 0.4664], ["H", "2i", 0.286, 0.5698, 0.3557], ["H", "2i", 0.3326, -0.0249, 0.7797], ["H", "2i", 0.3821, 0.9207, 0.5267], ["H", "2i", 0.4303, 0.811, 0.6508], ["Pb", "2i", 0.4327, 0.2648, 0.0504], ["C", "2i", 0.1172, 0.0655, 0.1708], ["C", "2i", 0.1297, 0.0466, 0.2745], ["C", "2i", 0.1655, 0.9056, 0.1346], ["C", "2i", 0.1876, 0.8687, 0.3408], ["C", "2i", 0.2273, 0.7278, 0.2013], ["C", "2i", 0.2269, 0.4347, 0.5719], ["C", "2i", 0.2329, 0.4398, 0.6721], ["C", "2i", 0.2381, 0.7092, 0.3051], ["C", "2i", 0.2627, 0.2662, 0.5455], ["C", "2i", 0.272, 0.272, 0.7472], ["C", "2i", 0.2851, 0.5581, 0.1611], ["C", "2i", 0.2843, 0.2698, 0.8555], ["C", "2i", 0.3081, 0.0966, 0.6203], ["C", "2i", 0.308, 0.1037, 0.7212], ["O", "2i", 0.2658, 0.4218, 0.8799], ["O", "2i", 0.2702, 0.5868, 0.0641], ["O", "2i", 0.3208, 0.1165, 0.9224], ["O", "2i", 0.3455, 0.3968, 0.2192]], "relaxed_in": "r²SCAN+rVV10", "starting_structure": "a measured one from the Crystallography Open Database"}, "ground_state": {"method": "r²SCAN+rVV10", "program": "dft", "energy_above_hull_meV_per_atom": 144, "magnetic_order": "none"}, "notes_on_the_results": {"notes": ["Every transition is moved up by 0.77 eV, which makes the least direct gap 3.59 eV, as in HSE06. The band gap in HSE06 is 3.52 eV, and without phonons nothing is absorbed between the two.", "The transition across r²SCAN+rVV10's least direct gap, at a point near k = (−0.03, 0.17, 0.25), is weak: its Kane energy 2|p|²/m is 0.23 eV, as a mean over polarisations. The first transition at that point whose mean Kane energy is 1 eV or more lies 1.49 eV higher.", "Some polarisation reaches 1 per μm at 3.59 eV, and at 3.73 eV all of them do, a spread of 0.14 eV. The first polarisation lies at 48° from b and the last nearly perpendicular to the bc plane, 84° apart.", "Up to 11 eV, the mean ε₂, smoothed, has peaks of 0.97 at 3.8 eV, 5.6 at 5.4 eV and 4.4 at 6.3 eV.", "The remaining notes are on the crystal's structure and ground state.", "Its volume ends 6% smaller than in the measured structure from which it began. The calculation leaves out thermal and zero-point expansion."]}, "run_times": {"this_property": ["HSE06 single point with band energies (66 atoms, 18 k-points, bands at 7 k-points): 61 s on 32 vCPUs (AMD EPYC).", "r²SCAN+rVV10 single point with independent-particle optics, 2 runs (66 atoms, 32 k-points): 53 s (1 k-point for the optics, 92 empty bands) and 12 min (157 empty bands) on 16 vCPUs (AMD EPYC).", "Together these used 4.0 vCPU-hours."]}}